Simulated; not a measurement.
{"formula": "NiPt", "space_group": "P-6m2", "property": "relaxed structure and formation energy", "method": {"name": "r²SCAN", "program": "dft", "known_error": "On magnetic metals in our tests, it missed measured formation enthalpies by 0.08 eV per atom and volumes by 2% on average. Its competing phases and elements may have used any of our builds. Put on one zero, their energies agreed within 0.13 meV per atom in nine of ten, but about one magnetic run in fifty ended in another state."}, "notes": ["A learned potential took the relaxation's first steps, and DFT finished it. No distortion of lower symmetry was looked for, except any that an order of spins or orbitals brings, so the crystal may be unstable against one.", "The values with spin–orbit coupling rest on a further run, with no atom moved and the spins started along c. All the others leave it out.", "The hull is built from a list of measured and predicted phases of these elements, in the same method. Most of those were relaxed by a learned potential and then loosely by DFT, which in a few left the potential's cell as it was.", "In our tests the cohesive energies of 22 transition metals missed by 0.4 eV per atom on average, and a compound carries its elements' errors in proportion.", "The states at the Fermi level are averaged over about 0.1 eV.", "The formation energy is relative to ferromagnetic fcc Ni and fcc Pt.", "r²SCAN can give a metal moments that are too large, or that the real one lacks, and can choose the wrong order."], "values": {"formation_energy_eV_per_atom": -0.029, "energy_above_hull_meV_per_atom": 103, "cohesive_energy_eV_per_atom": 5.2, "band_gap_eV": 0.0, "states_at_fermi_level_per_eV_per_atom": 1.1, "unenhanced_sommerfeld_coefficient_mJ_per_K2_per_mol_of_atoms": 2.6, "density_g_per_cm3": 15.81, "volume_Å3_per_atom": 13.33, "magnetic_order": "ferromagnetic", "kind_of_order_is_decided_in_this_method": true, "net_moment_μB_per_formula_unit": 1.19, "formation_energy_with_spin_orbit_eV_per_atom": -0.024, "band_gap_with_spin_orbit_eV": 0.0, "states_at_fermi_level_with_spin_orbit_per_eV_per_atom": 1.15, "dimensions_of_bonding": 3, "is_polar": false, "nearest_neighbours_Å": {"Ni–Pt": 2.61}, "neighbours": {"Ni": "6 Pt at 2.61 Å and 6 Ni at 2.72 Å [anticuboctahedron]", "Pt": "6 Ni at 2.61 Å and 6 Pt at 2.72 Å [anticuboctahedron]"}, "lowest_mixture_of_other_formulas": [{"formula": "Ni4Pt3", "space_group": "Immm", "share_of_atoms": 0.636, "formation_energy_eV_per_atom": -0.113, "structure_is_from": "Alexandria"}, {"formula": "Ni3Pt5", "space_group": "P4/mmm", "share_of_atoms": 0.364, "formation_energy_eV_per_atom": -0.125, "structure_is_from": "Alexandria"}], "energy_above_that_mixture_meV_per_atom": 89}, "measured": ["Measured on Pt0.5Ni0.5 (alloy, disordered fcc, Fm-3m): Sommerfeld coefficient 12.81 mJ/(K²·mol of atoms) (polycrystal, disordered, low-temperature specific heat).", "Measured on Pt0.5Ni0.5 (alloy, disordered fcc, Fm-3m): band gap 0 eV (a metal, no gap).", "Measured on NiPt (P4/mmm): formation enthalpy -19 kJ/mol (298 K, calorimetry).", "Measured on NiPt (P4/mmm): formation enthalpy -19 kJ/mol, or -0.096 eV/atom (298 K, calorimetry).", "Measured on NiPt (disordered, Fm-3m): saturation moment per atom 0.25 μB (disordered, vibrating sample magnetometer).", "Measured on Ni0.5Pt0.5 (alloy, Fm-3m): saturation moment per atom 0.22 μB (average moment per atom)."], "structure": {"cell": {"a": 2.72, "c": 4.159}, "sites": [["Ni", "1a", 0, 0, 0], ["Pt", "1d", "1/3", "2/3", 0.5]], "relaxed_in": "r²SCAN", "before_relaxation": {"source": "a calculated one from the Open Quantum Materials Database", "space_group": "P-6m2", "cell": {"a": 2.711, "c": 4.272}, "sites": [["Ni", "1a", 0, 0, 0], ["Pt", "1d", "1/3", "2/3", 0.5]]}}, "notes_on_the_results": {"notes": ["The crystal lies 103 meV per atom above another structure of this formula, one from the Materials Project in space group P4/mmm. That structure has a formation energy of −0.132 eV per atom and 13.1 Å³ per atom, and is listed with 2 atoms in its primitive cell. On its own mesh of k-points, that structure's gap is zero in r²SCAN. The Materials Project or the COD lists a sample in that space group."]}, "run_times": {"relaxation_and_ground_state": ["The learned potential PET-OMat, first guess at the structure, which DFT may not use (2 atoms): 9 s on 4 vCPUs (AMD EPYC).", "r²SCAN single point, 11 runs: from 5 s (2 atoms, 486 k-points, spin-polarised) to 44 s (8 atoms, 640 k-points, spin-polarised, light settings) on 4 vCPUs (AMD EPYC), summing to 3.3 min.", "r²SCAN single point, 3 runs (8 atoms, spin-polarised): from 16 s to 21 s (both of those: 768 k-points, light settings) on 16 vCPUs (AMD EPYC), summing to 57 s.", "r²SCAN relaxation (2 atoms, 4,332 k-points, spin-polarised, 6 steps): 23 s on 4 vCPUs (AMD EPYC).", "r²SCAN relaxation, 5 runs (spin-polarised): from 13 s (2 atoms, 9,216 k-points, 6 steps) to 61 s (4 atoms, 4,096 k-points, 7 steps) on 16 vCPUs (AMD EPYC), summing to 2.3 min.", "r²SCAN relaxation (4 atoms, 980 k-points, spin-polarised, 6 steps): 65 s on 4 vCPUs (AMD EPYC).", "r²SCAN single point with band energies (2 atoms, 9,216 k-points, bands at 549 k-points, spin-polarised): 32 s on 4 vCPUs (AMD EPYC).", "r²SCAN single point with density of states (2 atoms, 6,174 k-points, spin-polarised): 25 s on 4 vCPUs (AMD EPYC).", "r²SCAN+SOC single point with density of states (2 atoms, 6,174 k-points): 20 s on 16 vCPUs (AMD EPYC).", "Together these used 80 vCPU-minutes."]}}